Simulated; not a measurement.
{"formula": "Li5NiCl8", "space_group": "Cmmm", "property": "magnetic ordering temperature, exchange couplings and magnons", "method": {"name": "r²SCAN+U (U = 2.4 eV on Ni) fit to collinear orders' energies, with a classical Monte Carlo", "program": "The DFT code and UppASD 6.0.2", "known_error": "On oxides and fluorides with a U it was mostly too low, and came within a quarter of the measured ordering temperature for 7 of 9 in our first test but only 1 of 11 in a second, where it gave 0.1 to 2 times the measured one, and it was far too high for a ferromagnetic iodide."}, "notes": ["These values belong to the calculated collinear order, which may well not be the real one, and another order would have others.", "The couplings are from the energies of collinear orders, with the relaxed crystal held. 10 runs were made, in cells of up to 28 atoms. The k-meshes have 32 to 36 points.", "The model leaves out anisotropy, which can hold a collinear order against a small gain.", "The Curie–Weiss temperature is much rougher than an ordering temperature, and can have the wrong sign where couplings compete.", "A coupling's neighbours are the number of such pairs that an atom of its first site has, on average.", "With the same couplings, quantum spins S would have mean-field and Curie–Weiss temperatures (S + 1)/S times as large as these classical ones.", "With a U the couplings and magnons may still be too strong. Classical spins order too low, which can hide that in the temperature.", "The remaining notes are on the crystal's structure and ground state.", "In our tests on five chlorides and bromides, the gap in r²SCAN with a U was up to 1.5 eV too narrow.", "r²SCAN+U can choose the wrong magnetic order, or give one to a crystal that really has none."], "caution": "Some of these results are doubtful; see the notes after them.", "structure": {"cell": {"a": 7.105, "b": 10.439, "c": 7.078}, "sites": [["Li", "2a", 0, 0, 0], ["Li", "8m", 0.25, 0.25, 0.2448], ["Ni", "2d", 0, 0, 0.5], ["Cl", "4i", 0, 0.2504, 0], ["Cl", "4j", 0, 0.2362, 0.5], ["Cl", "8o", 0.2256, 0, 0.2731]], "relaxed_in": "r²SCAN+U (U = 2.4 eV on Ni)", "starting_structure": "a calculated one, made by putting other elements into a structure from the Materials Project or the Crystallography Open Database and relaxing it with the learned potential PET-OMat"}, "values": {"curie_temperature_K": null, "mean_field_temperature_K": null, "curie_weiss_temperature_K": 4.6, "model_keeps_the_order": false, "magnon_bandwidth_meV": null, "mean_spins_with_what_they_induce_μB": {"Ni": 1.0}, "chief_couplings": [{"pair": "Ni–Ni", "distance_Å": 6.31, "neighbours": 4, "J_meV": -0.06}, {"pair": "Ni–Ni", "distance_Å": 7.08, "neighbours": 2, "J_meV": 0.57}, {"pair": "Ni–Ni", "distance_Å": 7.1, "neighbours": 2, "J_meV": 0.15}]}, "ground_state": {"method": "r²SCAN+U", "program": "dft", "energy_above_hull_meV_per_atom": 46, "magnetic_order": "ferromagnetic", "kind_of_order_is_decided_in_this_method": false}, "notes_on_the_results": {"notes": ["They are fitted to E = −Σ J e·e over pairs of unit vectors, so a positive J favours parallel spins. There are 3 couplings, out to 7.1 Å, which take in those of longer bonds. The fit misses the energies by 0.05 meV per spin, where those energies span 1.5 meV per spin. So large a misfit could hide weak couplings that matter, so the results are rough. One of the orders lies 0.29 meV per spin below the calculated order.", "All of one atom's couplings add up to: Ni +1.19 meV.", "Cooled in UppASD, the model ends in another collinear order, 0.24 meV per spin below this order. That gain is 29.2% of the cooled state's energy. In that state the Ni–Ni pairs at 6.31 Å that are parallel in this order have a mean cosine of −1.00.", "In a classical Monte Carlo (UppASD) the cooled state orders at 4.1 K, against 6.5 K in mean field. Since that state isn't the collinear order that was calculated, neither of its temperatures is given as a value.", "The remaining notes are on the crystal's structure and ground state.", "The magnetic order is undecided, since the lowest states are too close to rank with confidence."]}, "run_times": {"this_property": ["r²SCAN+U single point, 10 runs (28 atoms, spin-polarised): from 7 s to 26 s (both of those: 32 k-points) on 16 vCPUs, summing to 2.8 min.", "UppASD, classical Heisenberg Monte Carlo temperature scan with the model's ground state (1 spin and 4 couplings per cell, supercells of some thousands of spins): 41 s on 16 vCPUs (AMD EPYC).", "Together these used 55 vCPU-minutes."]}}